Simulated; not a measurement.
{"formula": "Ni2RhPd", "space_group": "Pmmm", "property": "magnetic ground state among collinear orders", "method": {"name": "r²SCAN", "program": "dft", "known_error": "On metals of V to Ni other than oxides and halides in our tests, it told rightly whether a magnet has a net moment or is an antiferromagnet in 82 of 96, made strong magnets' net moments 14% too large on average, and gave moments to 13 of 22 that have no magnetic order. Its competing phases and elements may have used any of our builds. Put on one zero, their energies agreed within 0.13 meV per atom in nine of ten, but about one magnetic run in fifty ended in another state."}, "notes": ["The moments are spins alone, and a site's is that within a sphere whose radius is about 0.4 of its atom's shortest bond.", "Moments that are too large can reverse the polarisation's sign, as they do in iron.", "In our tests r²SCAN made most magnetic metals' net moments too large, a few by over half. A weak moment can be several times too large, and even a large one may not be real."], "caution": "Some of these results are doubtful; see the notes after them.", "structure": {"cell": {"a": 2.646, "b": 3.585, "c": 5.344}, "sites": [["Ni", "2q", 0, 0, 0.2396], ["Rh", "1f", 0.5, 0.5, 0], ["Pd", "1h", 0.5, 0.5, 0.5]], "relaxed_in": "r²SCAN", "starting_structure": "a calculated one from the Alexandria database"}, "values": {"magnetic_order": "ferromagnetic", "kind_of_order_is_decided_in_this_method": true, "net_moment_μB_per_formula_unit": 3.06, "magnetisation_T": 0.7, "site_moments_μB": {"Ni": 0.99, "Rh": 0.97, "Pd": 0.31}, "spin_polarisation_at_fermi_level_percent": -57, "list_of_orders": [{"order": "parallel spins", "energy_meV_per_magnetic_atom": 0}, {"order": "spins opposed in none of the Ni–Ni pairs at 2.56 Å, none at 2.65 Å, all at 2.78 Å and none at 3.59 Å", "energy_meV_per_magnetic_atom": 35}, {"order": "spins opposed in all of the Ni–Ni pairs at 2.56 Å, all at 2.65 Å, all at 2.78 Å and all at 3.59 Å (no moment on Rh)", "energy_meV_per_magnetic_atom": 49}, {"order": "spins opposed in none of the Ni–Ni pairs at 2.56 Å, none at 2.65 Å, none at 2.78 Å and all at 3.59 Å (0.1 μB on Rh)", "energy_meV_per_magnetic_atom": 59}]}, "ground_state": {"method": "r²SCAN", "program": "dft", "energy_above_hull_meV_per_atom": 40}, "notes_on_the_results": {"notes": ["By their coarse meshes of k-points, the list's energies can be several meV off.", "The polarisation is averaged over about 0.1 eV, and is negative since it favours the minority spin.", "This is the lowest state found from 19 collinear starts. The list's distances and energies, per Ni or Rh atom, are from rougher runs with fewer k-points, on the structure relaxed from parallel spins. With the two compared states relaxed and with the full k-points, the best other state lies 37 meV per Ni or Rh atom higher. The list leaves out further states, from +66 up.", "The ground state leaves out spin–orbit coupling, which is strong on Rh, and can change or remove the moments, and with them the order and any gap."]}}